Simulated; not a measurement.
{"formula": "RbAgS", "space_group": "Cmcm", "property": "Bader charges", "method": {"name": "r²SCAN+rVV10, with Bader's analysis of the density", "program": "our DFT code", "known_error": "In our tests on over 100 crystals, our DFT code's and VASP's mean charges of an element differed by 0.01 e in the median, and by about 0.3 e at most, in perchlorates, where our DFT code's match a calculation with all the electrons."}, "notes": ["A Bader charge is not an oxidation state: in a salt it's usually smaller, and in an alloy it also counts how the atoms share the space.", "Our own script averages the atoms' charges, and gives any maximum of the density on a bond between two like atoms of a non-metal or metalloid to those atoms.", "The remaining notes are on the crystal's structure and ground state.", "r²SCAN+rVV10 puts Cu's and Ag's filled d levels too high, so such a compound's gap is typically 0.6 to 1.1 eV too narrow, and can close."], "structure": {"cell": {"a": 6.591, "b": 8.298, "c": 6.242}, "sites": [["Rb", "4c", 0, 0.3744, 0.25], ["Ag", "4a", 0, 0, 0], ["S", "4c", 0, 0.7858, 0.25]], "relaxed_in": "r²SCAN+rVV10", "starting_structure": "a calculated one from the Open Quantum Materials Database"}, "values": {"mean_charges_e": {"Rb": 0.8, "Ag": 0.18, "S": -0.98}, "mean_basin_volumes_Å3": {"Rb": 26.7, "Ag": 26.9, "S": 31.7}}, "ground_state": {"method": "r²SCAN+rVV10", "program": "our DFT code", "energy_above_hull_meV_per_atom": 0, "magnetic_order": "none"}, "notes_on_the_results": {"notes": ["The remaining notes are on the crystal's structure and ground state.", "An estimate puts this formula's other structure higher. It rests on a stored DFT result in our DFT code's r²SCAN, shifted by a fit to the scale of our DFT code's r²SCAN+rVV10. Only the shift depends on a structure that a learned potential relaxed."]}, "run_times": {"this_property": ["Our DFT code, r²SCAN+rVV10 single point with Bader charges (6 atoms, 216 k-points): 12 s on 4 vCPUs (Intel Xeon)."]}}